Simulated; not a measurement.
{"formula": "Nb2Ru2In", "space_group": "Cmcm", "property": "relaxed structure and formation energy", "method": {"name": "r²SCAN", "program": "dft", "known_error": "On alloys and other crystals with few anions or none in our tests, it missed measured formation enthalpies by 0.05 eV per atom and volumes by 1.5% on average."}, "notes": ["A learned potential took the relaxation's first steps, and DFT finished it. No distortion of lower symmetry was looked for, except any that an order of spins or orbitals brings, so the crystal may be unstable against one.", "The hull is built from a list of measured and predicted phases of these elements, in the same method. Most of those were relaxed by a learned potential and then loosely by DFT, which in a few left the potential's cell as it was.", "In our tests the cohesive energies of 22 transition metals missed by 0.4 eV per atom on average, and a compound carries its elements' errors in proportion.", "The states at the Fermi level are averaged over about 0.1 eV.", "A label such as Nb1 counts that element's sites, in the structure's order.", "The formation energy is relative to bcc Nb, hcp Ru and tetragonal In.", "Our list of phases has no other structure of this formula, so none was compared."], "structure": {"cell": {"a": 3.214, "b": 22.776, "c": 4.489}, "sites": [["Nb", "4c", 0, 0.0522, 0.25], ["Nb", "4c", 0, 0.2454, 0.25], ["Ru", "4c", 0, 0.457, 0.25], ["Ru", "4c", 0, 0.6448, 0.25], ["In", "4c", 0, 0.8533, 0.25]], "relaxed_in": "r²SCAN", "before_relaxation": {"source": "a calculated one from the Alexandria database", "space_group": "Cmcm", "cell": {"a": 3.243, "b": 22.951, "c": 4.508}, "sites": [["Nb", "4c", 0, 0.052, 0.25], ["Nb", "4c", 0, 0.2459, 0.25], ["Ru", "4c", 0, 0.4569, 0.25], ["Ru", "4c", 0, 0.6453, 0.25], ["In", "4c", 0, 0.8534, 0.25]]}}, "values": {"formation_energy_eV_per_atom": -0.263, "energy_above_hull_meV_per_atom": 57, "cohesive_energy_eV_per_atom": 5.83, "band_gap_eV": 0.0, "states_at_fermi_level_per_eV_per_atom": 0.26, "unenhanced_sommerfeld_coefficient_mJ_per_K2_per_mol_of_atoms": 0.61, "density_g_per_cm3": 10.16, "volume_Å3_per_atom": 16.43, "magnetic_order": "none", "dimensions_of_bonding": 3, "is_polar": false, "nearest_neighbours_Å": {"Nb–Ru": 2.65, "Ru–In": 2.76, "Nb–Nb": 2.77}, "neighbours": {"Nb1": "8 Ru (2 at 2.65, 2 at 2.70 and 4 at 2.77 Å), 2 In at 3.11 Å and 4 Nb (2 at 3.21 and 2 at 3.27 Å)", "Nb2": "6 Nb (4 at 2.77 and 2 at 3.21 Å), 4 Ru (2 at 2.80 and 2 at 3.36 Å) and 4 In (2 at 2.94 and 2 at 3.18 Å)", "Ru1": "6 Nb (2 at 2.70 and 4 at 2.77 Å), 2 In at 2.86 Å and 6 Ru (2 at 2.98, 2 at 3.21 and 2 at 3.23 Å)", "Ru2": "6 Nb (2 at 2.65, 2 at 2.80 and 2 at 3.36 Å), 4 In at 2.76 Å and 4 Ru (2 at 3.21 and 2 at 3.23 Å)", "In": "6 Ru (4 at 2.76 and 2 at 2.86 Å), 6 Nb (2 at 2.94, 2 at 3.11 and 2 at 3.18 Å) and 2 In at 3.21 Å"}, "lowest_mixture_of_other_formulas": [{"formula": "Ru2NbIn", "space_group": "Fm-3m", "share_of_atoms": 0.652, "formation_energy_eV_per_atom": -0.368, "structure_is_from": "the Materials Project"}, {"formula": "Nb3Ru", "space_group": "P4/mmm", "share_of_atoms": 0.296, "formation_energy_eV_per_atom": -0.247, "structure_is_from": "OQMD"}, {"formula": "Nb2In5", "space_group": "P4/mbm", "share_of_atoms": 0.052, "formation_energy_eV_per_atom": -0.135, "structure_is_by_analogy": true}], "energy_above_that_mixture_meV_per_atom": 57}, "notes_on_the_results": {"notes": ["No lower state came from starting with parallel or opposed spins.", "Its electrons could fill whole bands, but these overlap the next by at least 0.73 eV."]}, "run_times": {"relaxation_and_ground_state": ["The learned potential PET-MAD, first guess at the structure, which DFT may not use (10 atoms): 16 s on 4 vCPUs (AMD EPYC).", "r²SCAN single point, 4 runs (10 atoms): from 11 s (336 k-points, light settings) to 55 s (80 k-points, spin-polarised) on 4 vCPUs, summing to 1.8 min.", "r²SCAN single point, 8 runs (spin-polarised, light settings): from 17 s (10 atoms, 336 k-points) to 2.5 min (20 atoms, 168 k-points) on 16 vCPUs, summing to 9.8 min.", "r²SCAN relaxation (10 atoms, 336 k-points, 6 steps): 25 s on 16 vCPUs (AMD EPYC).", "r²SCAN single point with band energies (10 atoms, 405 k-points, bands at 239 k-points): 21 s on 16 vCPUs (Intel Xeon).", "Together these used 2.9 vCPU-hours."]}}